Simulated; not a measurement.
{"formula": "Ba3Mn2PtO9", "space_group": "R-3m", "property": "refractive index and optical absorption", "method": {"name": "r²SCAN+U by independent particles, moved to HSE06's gap, without excitons, local fields, phonons or spin–orbit coupling", "program": "dft", "known_error": "We have no test on magnets, and in our tests on 54 other crystals with direct gaps over 1.2 eV, it missed the refractive index measured below the gap by 3% on average."}, "notes": ["In a magnet one shift for all transitions is crude, and those within an ion's own shell, which colour many such crystals, are missing. If p, d or f levels of Pt form a band edge, spin–orbit coupling mixes them, which can brighten a weak or forbidden transition, though not one that parity forbids.", "Spin–orbit coupling, which is left out, narrows the band gap by an estimated 0.12 eV, and may move the onsets by as much.", "The onsets share the error of HSE06's gap. In our tests on 44 magnetic insulators of 3d metals, HSE06 missed the measured gap, mostly an edge of absorption, by 0.7 eV on average, and was usually too wide.", "Coordinates of k are in the reciprocal axes of the conventional cell.", "The remaining notes are on the crystal's structure and ground state.", "In our tests on oxides, the gap in r²SCAN with a U missed measured ones by 0.5 eV on average, and was about as often too wide as too narrow.", "With spin–orbit coupling a gap in r²SCAN+U is usually too narrow, so it needn't be nearer the real one than the gap without.", "r²SCAN+U can choose the wrong magnetic order, or give one to a crystal that really has none."], "values": {"refractive_index_at_long_wavelengths": 2.3, "electronic_permittivity": 5.29, "refractive_index_at_589_nm": 2.42, "refractive_index_at_589_nm_by_polarisation": {"across c": 2.35, "along c": 2.55}, "birefringence_at_long_wavelengths": 0.171, "birefringence_at_589_nm": 0.192, "abbe_number": 13, "onset_of_direct_absorption_at_1_per_μm_eV": 3.18, "onset_above_band_gap_eV": 0.06, "onset_of_direct_absorption_at_10_per_μm_eV": 3.32, "direct_absorption_at_589_nm_per_μm": 0, "efficiency_of_an_ideal_solar_cell_0.5_μm_thick_by_direct_absorption_percent": 2.8}, "structure": {"cell": {"a": 5.663, "c": 21.804}, "sites": [["Ba", "3a", 0, 0, 0], ["Ba", "6c", 0, 0, 0.2228], ["Mn", "6c", 0, 0, 0.3793], ["Pt", "3b", 0, 0, 0.5], ["O", "9e", 0.5, 0, 0], ["O", "18h", 0.1495, 0.8505, 0.5633]], "relaxed_in": "r²SCAN+U (U = 1.7 eV on Mn)", "starting_structure": "a guess, made by putting other elements into another crystal's structure, and relaxing or resizing it with learned potentials"}, "ground_state": {"method": "r²SCAN+U", "program": "dft", "energy_above_hull_meV_per_atom": 7, "magnetic_order": "antiferromagnetic"}, "notes_on_the_results": {"notes": ["Every transition is moved up by 1.20 eV, which makes the least direct gap 3.18 eV, as in HSE06. The band gap in HSE06 is 3.13 eV, and without phonons nothing is absorbed between the two.", "The transition across r²SCAN+U's least direct gap, at a point near k = (0.23, 0.24, 1.41), is weak: its Kane energy 2|p|²/m is 0.07 eV, as a mean over polarisations (0.08 across c and 0.04 along c). No transition at that point up to 3.0 eV higher has a mean Kane energy of 1 eV.", "Up to 10 eV, the mean ε₂, smoothed by 0.1 eV, has peaks of 2.5 at 3.5 eV, 6.5 at 6.1 eV and 6.0 at 6.8 eV.", "Sunlight (AM1.5G) offers 1.3 mA/cm² above the band gap of 3.13 eV, of which a film 500 nm thick on a mirror, with no reflection at its front, absorbs 1.1 by direct transitions. With only the radiative loss of a perfect absorber with that gap, a film's efficiency would be 2.8%."]}, "run_times": {"this_property": ["HSE06 single point with band energies (15 atoms, 49 k-points, bands at 5 k-points, spin-polarised): 63 s on 16 vCPUs (AMD EPYC).", "r²SCAN+U single point with independent-particle optics (15 atoms, 196 k-points, 141 bands, k·p interpolation between the k-points, spin-polarised): 3.0 min on 4 vCPUs (AMD EPYC).", "r²SCAN+U single point with independent-particle optics (15 atoms, 196 k-points, 1 k-point for the optics, 52 empty bands, spin-polarised): 2.1 min on 4 vCPUs (AMD EPYC).", "Together these used 37 vCPU-minutes."]}}